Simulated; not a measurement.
{"formula": "Ag2GaBS4", "space_group": "I-4", "property": "point defect", "of": {"defect": "Ag vacancy", "site": ["Ag", "2c", 0, 0.5, 0.25]}, "method": {"name": "HSE06 supercell at one k-point, with the atoms held where r²SCAN left them after a search in PBEsol, and corrected for its size", "program": "VASP 6.6.1, with our DFT code for the band gap and the permittivities, and pydefect 0.10.1 for the correction", "known_error": "This sort of defect wasn't checked systematically, but donors' levels deeper than 0.1 eV were 0.3 eV from measured ones on average, and anion vacancies' 0.5 eV."}, "notes": ["The remaining notes are on the crystal's structure and ground state.", "r²SCAN puts Cu's and Ag's filled d levels too high, so such a compound's gap is typically 0.6 to 1.1 eV too narrow, and can close."], "caution": "Some of these results are doubtful; see the notes after them.", "structure": {"cell": {"a": 5.611, "c": 9.543}, "sites": [["Ag", "2a", 0, 0, 0], ["Ag", "2c", 0, 0.5, 0.25], ["Ga", "2b", 0, 0, 0.5], ["B", "2d", 0, 0.5, 0.75], ["S", "8g", 0.1853, 0.2802, 0.637]], "relaxed_in": "r²SCAN", "starting_structure": "a calculated one from the Alexandria database"}, "values": {"host_band_gap_eV": 2.82, "stable_charges": [0, -1], "transition_levels": [{"charges": "0/-1", "above_valence_band_eV": 0.14, "below_conduction_band_eV": 2.68, "kind": "shallow acceptor"}]}, "ground_state": {"method": "r²SCAN", "program": "our DFT code", "energy_above_hull_meV_per_atom": 20, "magnetic_order": "none"}, "notes_on_the_results": {"notes": ["Charges from +1 to −1 were calculated, in a supercell of 48 atoms whose images lie 10.1 Å apart. There, at one mean-value k-point, away from Γ, VASP relaxed seven defect structures with PBEsol, and then, with r²SCAN, the best at each charge that the defect held. A relaxation stops, often at its first step in the second functional, once it is predicted to gain under 4 meV more in the first or 8 meV in the second, and that gain is counted. One that runs out of steps may have up to 50 meV left. The size correction (after Kumagai and Oba) uses a static permittivity of 9.0 to 9.5 by axis. Of two sites it is on the one that is lowest at a charge of −1, by 0.17 eV in PBEsol. Its other charges were started only there, and on another site its levels may differ.", "VASP then ran HSE06 on two of the defect's structures and on the perfect cell, with the atoms held. Those are the states that were stable in r²SCAN or might become so, and the hybrid hasn't tested any other charge. The valence-band top is the perfect cell's highest level, moved by r²SCAN's step from its k-point to the true top, and the gap of 2.8 eV is HSE06's by our DFT code.", "As the Fermi level rises through the gap, the defect's charge goes from 0 to −1. (0/−1) is shallow: no deeper state of its hole was found, and a hydrogen-like model with a calculated band mass of 0.9 free-electron masses binds it by roughly 0.14 eV. No positive state was found to be stable in the gap.", "Counting from the valence-band top, the study from r²SCAN's energies, in the same gap, has (0/−1) shallow, about 0.14 eV from the valence-band top by a hydrogen-like model.", "At a charge of −1, its 4 nearest S (at first 2.60 Å away) move about 0.1 Å inwards.", "In HSE06 some of the charge is in a band at a charge of 0, so that state is left out.", "These further numbers aren't settled. A state at a charge of 0 isn't counted, since some of the charge is in a band. If it is counted, then by HSE06's own states, at 0 and −1, (0/−1) lies 0.24 eV above the valence-band top. The energy of so spread a hole depends on the cell. At its one k-point, the perfect crystal's highest filled level lies 0.04 eV below the valence-band top, and the hole gains up to 0.15 eV by exchange with itself.", "A shallow level's depth isn't the hybrid's own, since the model takes its mass and permittivity from the study in r²SCAN. HSE06 often makes so wide a gap too narrow, by a few tenths of an eV or, in the widest, by over 2 eV, so levels may lie further from one edge or both than is given, and one just inside the true gap may be missed."]}, "run_times": {"this_property": ["Our DFT code, r²SCAN single point (8 atoms, 4×4×4 k-mesh): 8 s on 4 vCPUs (AMD EPYC).", "Our DFT code, HSE06 single point with band energies (8 atoms, 4×4×4 k-mesh, bands at 1 k-point): 25 s on 16 vCPUs (AMD EPYC).", "Our DFT code, r²SCAN single point with band energies (8 atoms, 5×5×5 k-mesh, bands at 4 k-points): 7 s on 4 vCPUs (AMD EPYC).", "Our DFT code, r²SCAN DFPT Γ-point phonons, permittivity and Born charges with their ground state (8 atoms, 5×5×5 k-mesh, further k-points of its own for the field's response): 21 s on 16 vCPUs (AMD EPYC).", "pydefect, finite-size charge corrections, 7 runs: 2 to 3 s each on 4 vCPUs, summing to 15 s.", "Its runs, timed or not, include those on the perfect crystal, and the semilocal search for the defect's structures."]}}